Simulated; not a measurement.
{"formula": "Nb3Fe4Ge4", "space_group": "Immm", "property": "altermagnetism and spin splitting", "method": {"name": "r²SCAN", "program": "dft", "known_error": "Its classing of a given order agreed with a second analysis for all 137 antiferromagnets in our tests, so it is as sure as the calculated order and structure."}, "notes": ["The remaining notes are on the crystal's structure and ground state.", "r²SCAN puts the magnetic metals Cr, Fe and Co too low in energy beside many of their compounds, so one that has been made can seem unstable, most of all where that element is among its competing phases.", "r²SCAN can give a metal moments that are too large, or that the real one lacks, and can choose the wrong order."], "values": {"is_altermagnet": false, "largest_spin_moment_within_a_sphere_μB": 2.48, "best_other_order_less_best_altermagnet_meV_per_magnetic_atom": -4.1}, "structure": {"cell": {"a": 3.58, "b": 7.017, "c": 12.903}, "sites": [["Nb", "2a", 0, 0, 0], ["Nb", "4j", 0.5, 0, 0.3837], ["Fe", "8l", 0, 0.2909, 0.3232], ["Ge", "4h", 0, 0.2061, 0.5], ["Ge", "4i", 0, 0, 0.218]], "relaxed_in": "r²SCAN", "starting_structure": "a calculated one from the Alexandria database"}, "ground_state": {"method": "r²SCAN", "program": "dft", "energy_above_hull_meV_per_atom": 123, "magnetic_order": "antiferromagnetic"}, "notes_on_the_results": {"notes": ["In the calculated order, spins are parallel out to 2.66 Å, and opposed in all of the Fe–Fe pairs at 2.93 Å and in none at 3.58 Å. The real crystal's pattern can be another.", "It isn't an altermagnet, since a translation takes one spin's atoms to the other's, which makes the two spins' bands the same at every k-point. Of the orders that were searched, the best altermagnet lies 4.1 meV per Fe higher. That compares the best order of each sort on the structure and k-points of the search's rougher runs, and so leaves out what each gains by relaxing."]}}